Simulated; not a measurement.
{"fragment": "SiClF3", "formula": "SiClF3", "face": "NiSi(111)", "about": "Part of a network of reactions for the thermal atomic layer deposition of NiSi on itself. The slab was cut from the crystal at rev-vdW-DF2's lattice (a = 5.156, b = 3.364, c = 5.600 Å), and is 8.2 Å thick, with its lowest 57% of atoms held and Ni and Si outermost. In rev-vdW-DF2 it had the lowest surface energy, by only 1 to 3%, of 39 endings of 9 low-index faces that aren't polar, each in its smallest cell, at chemical potentials midway between those of the film's equilibria with its two neighbouring solids. In rev-vdW-DF2's tests of this slab with Cl, CO and an adatom, a finer k-mesh than the energies' moved an energy of adsorption by up to 0.01 eV (0.8%), a wider cell (where the site was the same) by 0.009 eV (0.7%), and more held layers by 0.03 eV (2.3%), where the percentages are of those energies' mean size.", "method": "Plane-wave PAW DFT. rev-vdW-DF2 made the structures and vibrations, from starts that learned potentials proposed, and r²SCAN+rVV10, optB88-vdW and RPBE are single points on those structures. optB88-vdW is close kin to rev-vdW-DF2, so their agreement shows little, and RPBE has no dispersion, so it binds large fragments too weakly. A star marks what is adsorbed. Each fragment is alone in its cell on a clean face, where a film that grows is crowded and rough. Energies are electronic, with no zero-point energy unless they say so. The slab is Ni42Si48, with its lowest 51 atoms held, in a cell of 1.16 nm² by 27.5 Å, with a dipole correction. Its k-mesh is 2×2 shifted for structures and 3×3 shifted for energies, which are extrapolated from a Gaussian smearing of 0.2 eV. Each energy had a search for lower electronic states. rev-vdW-DF2's also tested for a magnet, and the other methods have spin only where it found one. Free molecules and solids were relaxed in rev-vdW-DF2 too, in cells and meshes of their own, and each method has one cutoff for them and the slab. Atoms count as bonded within 1.22 times the sum of their covalent radii plus 0.1 Å, and hollows of different stacking aren't told apart. Wavenumbers are with the slab held still, so by the reduced mass the stretch of a bond to one of its atoms is too low, by up to about half where that atom is much the lighter.", "search": "The learned potential PET-MAD relaxed 112 starts, which were made by bringing the free molecule down onto the face, so a form that lies behind a barrier isn't among them. It then tried 96 changes to the lowest. Another learned potential relaxed 144 more starts. DFT relaxed 5 of the proposed structures.", "known_errors": ["Against 9 binding energies of H, O and small molecules on Ru, Rh and Ir, derived from measurements, the mean absolute error was 0.33 eV (29% of the mean size) in rev-vdW-DF2, 0.49 (43%) in r²SCAN+rVV10, 0.33 (29%) in optB88-vdW and 0.29 (25%) in RPBE. In rev-vdW-DF2, all of them were too strong. RPBE's error is mostly that of NH₃ and two alkanes, which it binds too weakly or not at all. In rev-vdW-DF2, 7 differences between them of over 0.2 eV (0.61 on average) were 25% off, and 100% had the right sign. So rev-vdW-DF2 missed our pass mark (0.2 eV and 25%, with differences under 50% off and 85% right in sign). Trends between faces are barely tested. No measured case had a halogen, a precursor or a large ligand, or was on Mo or a compound.", "A random 75 early fragments were searched again, about three times as hard and from another seed. In rev-vdW-DF2 that found a state over 0.1 eV lower (3% of a mean formation energy) in 6 of them, by at most 0.8 eV. The larger ones among them had had about 50 to 65 starts on PET-MAD, where later ones have 112."], "adsorption_energy_eV": {"reaction": "SiClF3(g) → SiClF3*", "rev-vdW-DF2": -0.28, "r²SCAN+rVV10": -0.32, "optB88-vdW": -0.37, "RPBE": 0.14, "range": "0.51 eV, 184% of their mean size (0.09 eV without RPBE)", "signs": "differ, but only by RPBE's"}, "formation_energy_eV": {"reaction": "3 HF(g) + SiH4(g) + HCl(g) → SiClF3* + 4 H2(g)", "rev-vdW-DF2": -4.92, "r²SCAN+rVV10": -5.3, "optB88-vdW": -5.19, "RPBE": -4.02, "range": "1.28 eV, 26% of their mean size (0.38 eV without RPBE)", "signs": "agree"}, "desorption": {"about": "Whole, by detailed balance with an ideal gas, assuming that every collision sticks with no barrier, on 15 sites a nm². It may react sooner. The adsorbate's atoms vibrate harmonically on a rigid slab, with imaginary modes and those under 50 cm⁻¹ raised to that, which understates the entropy of what is loosely bound.", "°C": [200, 300, 400], "rev-vdW-DF2_zero_point_change_on_adsorbing_eV": 0.02, "free_energy_of_adsorption_at_10_Pa_eV": {"rev-vdW-DF2": [0.88, 1.1, 1.33], "r²SCAN+rVV10": [0.84, 1.07, 1.29], "optB88-vdW": [0.79, 1.01, 1.24]}, "log10_rate_constant_per_s": {"rev-vdW-DF2": [13.2, 13.5, 13.7], "r²SCAN+rVV10": [12.8, 13.2, 13.4], "optB88-vdW": [12.3, 12.7, 13.1], "range": [0.9, 0.8, 0.6]}, "unbound_at_this_structure_or_too_weakly_bound_for_a_rate_in": ["RPBE"]}, "in_rev-vdW-DF2": {"bonded": "no bond to the slab", "bonds_to_the_slab_Å": "none, and the nearest contact is 3.38 Å", "own_bonds_Å": {"F1–Si2": 1.58, "Si2–F3": 1.58, "Si2–F4": 1.58, "Si2–Cl5": 2.02}, "bader_charge_e": -0.05, "bader_charges_e": {"F1": -0.83, "Si2": 3.22, "F3": -0.85, "F4": -0.84, "Cl5": -0.74}, "work_function_eV": {"clean": 4.92, "with_it": 4.92}, "largest_move_of_a_slab_atom_Å": 0.01, "wavenumbers_cm-1": "3 15 17 30 37 40 208 208 319 326 329 558 830 953 964", "poses_and_their_eV_above_it_on_the_structures_mesh": [["no bond to the slab", 0.0], ["no bond to the slab", 0.05]], "structure_Å": "F1 0.00 0.00 5.16; Si2 -0.27 0.20 3.61; F3 0.38 -1.02 2.84; F4 -1.83 0.18 3.37; Cl5 0.53 1.94 2.99"}, "run_times": ["a search for a fragment's poses with the learned potential PET-MAD (95 atoms): 916 s on 16 vCPUs (AMD EPYC).", "relaxations with a learned potential, and not DFT (95 atoms): 19 s on one shared H100.", "rev-vdW-DF2 relaxation of a slab, 6 runs (90 to 95 atoms): 40 to 315 s each on 16 vCPUs (AMD EPYC, Intel Xeon).", "rev-vdW-DF2 single point on a slab, with a search for lower electronic states, 3 runs (90 to 95 atoms): 25 to 368 s each on 16 vCPUs (AMD EPYC).", "r²SCAN+rVV10 single point on a slab, with a search for lower electronic states, 2 runs (90 to 95 atoms): 171 to 233 s each on 16 vCPUs (AMD EPYC).", "optB88-vdW single point on a slab, with a search for lower electronic states, 2 runs (90 to 95 atoms): 38 to 80 s each on 16 vCPUs (AMD EPYC).", "RPBE single point on a slab, with a search for lower electronic states, 2 runs (90 to 95 atoms): 40 to 63 s each on 16 vCPUs (AMD EPYC).", "rev-vdW-DF2 force constants of an adsorbate by finite differences in the DFT code (95 atoms): 724 s on 16 vCPUs (AMD EPYC)."]}